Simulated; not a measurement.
{"formula": "Sr2MgIn3", "space_group": "Fmmm", "property": "optical response and colour of a metal", "method": {"name": "r²SCAN", "program": "dft", "known_error": "In our tests on 21 metals, its reflectance near 633 nm missed the measured one by 4 percentage points in the median, but by 19 to 28 in copper, TiN and AuAl₂, and in an earlier test by 38 in VN."}, "notes": ["The spectrum is that of independent particles, without local fields or spin–orbit coupling. The free electrons' damping isn't calculated, but taken as 0.1 eV. The transitions between bands are smeared by 0.1 eV, and their lifetimes, which would smooth peaks and dips, are left out.", "A reflectance is a flat surface's at normal incidence, and the colour is that of its mirror reflection in daylight. They and ε are means over polarisations. The film is free-standing and has that mean ε, and the sunlight is AM1.5G. The sphere is far smaller than the wavelength, and a value for a range is a mean over photon energy.", "The lowest plasmon is taken as the first energy at which ε₁ rises through zero with an ε₂ under 2, or under 5 if that zero is sharp. The strongest peak of energy loss can lie far higher. Over 8 eV ε₁ often grazes zero, so the plasmon can be many eV wide, and another zero could have counted. Its energy hasn't been tested against measurement."], "caution": "The crystal's structure or ground state is in some doubt; see the notes after the results.", "values": {"unscreened_plasma_energy_of_free_electrons_eV": 2.96, "least_unscreened_plasma_energy_over_polarisations_eV": 2.38, "polarisation_of_plasmon_and_onset": "along a", "lowest_plasmon_eV": 10.64, "interband_onset_eV": null, "reflectance_percent": {"450 nm": 53, "550 nm": 57, "633 nm": 63, "650 nm": 64}, "permittivity_at_633_nm": {"ε1": -8.9, "ε2": 19}, "interband_ε2": {"0.5 eV": 100, "0.75 eV": 30, "1 eV": 17, "1.25 eV": 25, "1.5 eV": 26, "2 eV": 17, "3 eV": 9.6, "5 eV": 3.5}, "plasmonic_quality_−ε1/ε2_at_633_nm": 0.48, "colour_CIELAB": {"L*": 80, "a*": 2, "b*": 4, "C*": 5}, "sunlight_absorbed_by_an_opaque_piece_percent": 38, "daylight_through_a_10_nm_film_percent": 29, "width_of_hyperbolic_range_eV": 0.18, "absorption_of_a_small_sphere_in_water_um2_per_um3": {"400 to 700 nm": 23, "700 to 1350 nm": 4.2}, "mean_interband_ε2_from_800_to_2500_nm": 32}, "structure": {"cell": {"a": 8.151, "b": 10.146, "c": 17.58}, "sites": [["Sr", "8f", 0.25, 0.25, 0.25], ["Sr", "8g", 0.2493, 0, 0], ["Mg", "8i", 0, 0, 0.1674], ["In", "8i", 0, 0, 0.3324], ["In", "16m", 0, 0.2505, 0.0839]], "relaxed_in": "r²SCAN", "starting_structure": "a calculated one from the Alexandria database"}, "ground_state": {"method": "r²SCAN", "program": "dft", "energy_above_hull_meV_per_atom": 39, "magnetic_order": "none"}, "notes_on_the_results": {"notes": ["The free electrons' plasma energy is 2.96 eV (3.5 along a, 2.9 along b and 2.4 along c). The plasmon is given for light polarised along a, where the crystal conducts best. That polarisation's ε₁ first rises through zero at 0.24 eV, but with an ε₂ of 222 that is too damped to count as a plasmon. The lowest zero that is sharp, or has little loss, is the plasmon at 10.64 eV.", "Up to 8 eV, the mean ε₂ of the transitions between bands has a local peak of 27 at 1.6 eV. For light polarised along a, the ε₂ of the transitions between bands is already over 1 at 0.3 eV, the lowest energy that is looked at, so no onset is given. A clear window, in which it stays under 1 just above the plasmon, is looked for only where the plasmon lies under 5 eV.", "At 633 nm, by axis, ε is −4.7 + 6.8i along a, −10 + 25i along b and −12 + 24i along c. Depending on the polarisation, it reflects 55% along a, 66% along b and 67% along c, a contrast of 12 points.", "The absorption of a small sphere of it in water has no strong, clear peak between 0.5 and 5 eV, but rises to 143 μm² per μm³ by 5 eV. The sphere's plasmon needs ε₁ near −3.5 and a small ε₂.", "From 0.95 eV to 1.13 eV the crystal is hyperbolic: ε₁ is negative for one polarisation and positive for another, and in both larger in size than ε₂. The loss matters least at 1.04 eV, where ε is −41 + 19i along a, 22 + 19i along b and 20 + 17i along c. Its lower end is set by the positive ε₁, and just beyond it ε is 15 + 15i along b. Its upper end is set by the positive ε₁, and just beyond it ε is 23 + 23i along c.", "The remaining notes are on the crystal's structure and ground state.", "Another structure of this formula, one built by analogy with a form of Sr₂AgIn₃, in space group Cm, lies 31 meV per atom below the crystal."]}, "run_times": {"this_property": ["r²SCAN single point with independent-particle optics (12 atoms, 189 k-points, 189 bands, k·p interpolation between the k-points): 5.2 min on 4 vCPUs (Intel Xeon)."]}}